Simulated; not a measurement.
{"formula": "Sc2O3", "space_group": "C2/m", "property": "point defect", "of": {"defect": "Cl on O's site", "site": ["O", "2a", 0, 0, 0]}, "method": {"name": "HSE06 supercell at one k-point, with the atoms held where r²SCAN left them after a search in PBEsol, and corrected for its size", "program": "VASP 6.6.1, with our DFT code for the band gap and the permittivities, and pydefect 0.10.1 for the correction"}, "notes": ["Only the nearest neighbours are listed, so longer bonds may be left out.", "The remaining notes are on the crystal's structure and ground state.", "The gap in r²SCAN is typically 20 to 30% too narrow, by our tests."], "caution": "Some of these results are doubtful; see the notes after them.", "structure": {"cell": {"a": 13.244, "b": 3.192, "c": 7.995, "beta": 100.61}, "sites": [["Sc", "4i", 0.1358, 0, 0.4867], ["Sc", "4i", 0.1917, 0, 0.1365], ["Sc", "4i", 0.4689, 0, 0.184], ["O", "2a", 0, 0, 0], ["O", "4i", 0.033, 0, 0.6586], ["O", "4i", 0.2907, 0, 0.3785], ["O", "4i", 0.3263, 0, 0.0349], ["O", "4i", 0.3741, 0, 0.7206]], "relaxed_in": "r²SCAN", "starting_structure": "a calculated one from the Open Quantum Materials Database"}, "values": {"host_band_gap_eV": 5.23, "stable_charges": [1, 0], "further_charges_may_be_stable": true, "transition_levels": [{"charges": "+1/0", "above_valence_band_eV": null, "below_conduction_band_eV": null}]}, "ground_state": {"method": "r²SCAN", "program": "our DFT code", "energy_above_hull_meV_per_atom": 66, "magnetic_order": "none"}, "notes_on_the_results": {"notes": ["Charges from +1 to −1 were calculated, in a supercell of 75 atoms whose images lie 9.5 Å apart. There, at one mean-value k-point, away from Γ, VASP relaxed twelve defect structures with PBEsol, and then, with r²SCAN, the best at each charge that the defect held. A relaxation stops, often at its first step in the second functional, once it is predicted to gain under 4 meV more in the first or 8 meV in the second, and that gain is counted. One that runs out of steps may have up to 50 meV left. The size correction (after Kumagai and Oba) uses a static permittivity of 22 to 26 by axis. Of three sites it is on the one that is lowest at a charge of +1, by 0.13 and 0.75 eV in PBEsol. Its other charges were started only there, and on another site its levels may differ. Of the five sites that O has, only three were calculated.", "VASP then ran HSE06 on two of the defect's structures and on the perfect cell, with the atoms held. Those are the states that were stable in r²SCAN or might become so, and the hybrid hasn't tested any other charge. The valence-band top is the perfect cell's highest level, moved by r²SCAN's step from its k-point to the true top, and the gap of 5.2 eV is HSE06's by our DFT code.", "As the Fermi level rises through the gap, the defect's charge goes from +1 to 0. (+1/0) isn't settled: at a charge of 0, the study in r²SCAN, with self-interaction taken out, traps its electron, and the hybrid binds it less than that study does, and by under 0.6 eV if at all, on a structure from that study. It isn't known whether the defect can turn negative.", "Counting from the valence-band top, the study from r²SCAN's energies, in the same gap, has (+1/0) at 4.84 eV. That study's energy at a charge of 0 isn't plain r²SCAN's, whose self-interaction tends to spread a carrier. The trapped electron's energy is taken from its orbital, as calculated in the same structure without that carrier. Not all of that study's levels are settled.", "At a charge of +1, it has 6 Sc at 2.54 to 2.65 Å and 10 O at 2.83 to 3.00 Å, where O had 6 Sc at 2.26 to 2.57 Å and 10 O at 2.84 to 2.99 Å.", "With self-interaction taken out, the study in r²SCAN traps an electron 0.39 eV from the conduction-band bottom, at a charge of 0. Methods can differ by half an eV or more on such a carrier, even on one structure.", "At a charge of −1 the extra electrons spread widely from each of the search's usual starting structures that settled in PBEsol, whose conduction band lies too low. So four distorted starting structures were relaxed again at a k-point where that band lies 0.12 eV higher. None gave a settled structure with those electrons localised in the gap. A DX centre isn't ruled out.", "These further numbers aren't settled. A state at a charge of 0 isn't counted, since a carrier is bound less than in r²SCAN with its self-interaction taken out. If it is counted, then by HSE06's own states, at +1 and 0, (+1/0) lies 0.11 eV below the conduction-band bottom. The energy of so spread an electron depends on the cell. At its one k-point, the perfect crystal's lowest empty level lies 0.12 eV above the conduction-band bottom, and the electron gains up to 0.16 eV by exchange with itself.", "No starting structure put a second electron into the first one's distortion, so a state with two may lie lower than any here, which would deepen its level or add one.", "HSE06 often makes so wide a gap too narrow, by a few tenths of an eV or, in the widest, by over 2 eV, so levels may lie further from one edge or both than is given, and one just inside the true gap may be missed.", "The remaining notes are on the crystal's structure and ground state.", "The crystal lies 66 meV per atom above another structure of this formula, a measured one (COD 4501808) in space group Ia-3."], "on_the_method": {"known_error": "Twenty donors' levels were 0.13 eV from measured ones on average, but the eight deeper than 0.1 eV were 0.3 off and the worst 1.2."}}, "run_times": {"this_property": ["Our DFT code, r²SCAN single point (15 atoms, 60 k-points): 5 s on 4 vCPUs (Intel Xeon 6975P-C).", "Our DFT code, HSE06 single point with band energies (15 atoms, 36 k-points, bands at 4 k-points): 59 s on 16 vCPUs (AMD EPYC).", "Our DFT code, r²SCAN single point with band energies (15 atoms, 144 k-points, bands at 4 k-points): 13 s on 4 vCPUs (Intel Xeon 6975P-C).", "Our DFT code, r²SCAN DFPT Γ-point phonons, permittivity and Born charges with their ground state (15 atoms, 60 k-points, further k-points of its own for the field's response): 23 s on 16 vCPUs (AMD EPYC).", "pydefect, finite-size charge corrections, 16 runs: 2 to 4 s each on 4 vCPUs, summing to 40 s.", "Its runs, timed or not, include those on the perfect crystal, and the semilocal search for the defect's structures."]}}